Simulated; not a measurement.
{"formula": "Fe3Ge", "space_group": "Fm-3m", "property": "vacancy", "of": {"defect": "Fe vacancy", "site": ["Fe", "8c", 0.25, 0.25, 0.25], "charge": 0}, "method": {"name": "r²SCAN supercell, relaxed in a fixed cell", "program": "dft", "known_error": "In 25 pure metals the vacancy's energy was 0.3 eV from the measured one on average and up to 1.1 eV off; no alloy or metallic compound was checked, and of magnetic compounds only two oxides, whose O vacancies were 0.3 and 0.9 eV too high."}, "notes": ["It is in a ferromagnetic supercell of 64 atoms that repeats every 10.0 Å.", "In the compound the chemical potential of Fe is at most its element's, and wherever it is lower, the vacancy costs less by as much.", "An element's sites are numbered in the order in which the structure lists them.", "The remaining notes are on the crystal's structure and ground state.", "A real form can lie above another if it is made at high pressure or temperature. DFT can also misrank two forms, as r²SCAN puts rutile above anatase, and hcp Co above bcc.", "r²SCAN puts the magnetic metals Cr, Fe and Co too low in energy beside many of their compounds, so one that has been made can seem unstable, most of all where that element is among its competing phases.", "r²SCAN can give a metal moments that are too large, or that the real one lacks, and can choose the wrong order."], "values": {"formation_energy_with_its_atom_put_in_its_element_eV": 0.23, "the_same_with_no_atom_moved_eV": 0.64, "element_as": "ferromagnetic bcc Fe (space group Im-3m)", "change_of_net_moment_muB": -0.7}, "structure": {"cell": {"a": 5.753}, "sites": [["Fe", "4a", 0, 0, 0], ["Fe", "8c", 0.25, 0.25, 0.25], ["Ge", "4b", 0.5, 0.5, 0.5]], "relaxed_in": "r²SCAN", "starting_structure": "a calculated one from the Materials Project"}, "ground_state": {"method": "r²SCAN", "program": "dft", "energy_above_hull_meV_per_atom": 65, "magnetic_order": "ferromagnetic"}, "notes_on_the_results": {"notes": ["Of the sites that DFT relaxed, the cheapest is Fe2.", "Relaxing moves the nearest atoms: 10 Fe by between 0.06 Å inwards and 0.09 Å outwards; 4 Ge by 0.19 Å inwards.", "A learned potential (PET-OMat) gave DFT its first guesses, and found no other low minimum by pushing the atoms around this vacancy. Also relaxed: Fe1, 0.24 eV higher (its largest move is Fe's 0.17 Å). That comparison is only on the relaxation's coarser k-points.", "The remaining notes are on the crystal's structure and ground state.", "The crystal lies 65 meV per atom above another structure of this formula, one from the Materials Project in space group Pm-3m."]}, "run_times": {"this_property": ["The learned potential PET-OMat, relaxations of a supercell with a vacancy (63 atoms, 2 defect positions): 25 s on 16 vCPUs (Intel Xeon).", "r²SCAN relaxation in a fixed cell, 3 runs (3×3×3 k-mesh, spin-polarised): from 18 s (63 atoms, 4 steps) to 63 s (64 atoms, 5 steps) on 16 vCPUs, summing to 2.1 min.", "r²SCAN single point, 2 runs (4 atoms, spin-polarised): 3 s (432 k-points) and 7 s (3,456 k-points) on 4 vCPUs (AMD EPYC).", "r²SCAN single point, 3 runs (63 atoms, spin-polarised): from 24 s (3×3×3 k-mesh) to 4.2 min (6×6×6 k-mesh) on 16 vCPUs (Intel Xeon), summing to 5.3 min.", "Together these used 2.1 vCPU-hours.", "Its runs, timed or not, include those on the perfect crystal, but not any shared ones behind its element's energy."]}}